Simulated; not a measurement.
{"material": "amorphous Al₀.₅Ta₀.₅O₁.₇₁N₀.₁₉ on monolayer MoSe₂", "family": "amorphous insulators on monolayer channels", "design": {"channel": "MoSe2", "host": "Ta", "guest": "Al", "share": 0.5, "nitrogen": 0.1}, "what": "one periodic stack of amorphous Al₀.₅Ta₀.₅O₁.₇₁N₀.₁₉ and monolayer MoSe₂, with two interfaces", "formula": "Al22Mo12Ta22H8N8O80Se24", "method": "A stack is periodic, with one perfect trigonal prismatic sheet of 12 formula units between the two faces of a film of the insulator. The film was melted and quenched alone by the learned potential PET-MAD, with every mass set to 25 u, and four hydrogens on each face, which extra anions balance (two H₂O in an oxide). Restraints kept it within 21 Å, the anions apart, and each hydrogen on an anion near its face. That potential, with D3's dispersion, laid the sheet on the film and set the stack's height. Then r²SCAN+rVV10 relaxed its atoms for up to about eight steps at Γ, and r²SCAN at one other k-point lined up the sheet and the film's middle by the potentials at their atoms. The insulator's edges are medians over 6 cells of the glass alone, which PET-MAD quenched and r²SCAN relaxed. They are from PBE0 with 1/ε∞ of exact exchange, in one snapshot of PET-MAD's zero-point and 300 K vibrations. The sheet is cut from the 2H crystal, as r²SCAN+rVV10 relaxes that. Its edges are the free sheet's in HSE06, each moved as spin–orbit coupling moves r²SCAN's. The code is our DFT code, but for the crystal, the spin–orbit shifts and the glass's ε∞, which are VASP's.", "check_against_measurements": {"summary": "This method failed its check, against 20 barriers for holes by photoemission on MoS₂ and WS₂ of one or more layers. A change of insulator was 1.31 eV off (root mean square), where 0.5 was allowed and predicting no change gives 1.28. The values were 1.0 eV off, and the worst, one each of TiO₂ and ZnO, 2.5 eV. Three changes of channel on silica were 0.95 eV off, against 0.57. Six conduction edges by internal photoemission were from 0.4 eV too low to 1.4 eV too high. These figures are from before hydrogen was tethered to the anions in the melt. The channel's gap, which the barrier for electrons subtracts, is unchecked, as are the density, the permittivity and the bonds.", "properties": {}}, "caveats": ["The barriers rest on the dipoles of the film's faces, which the potential and the assumed amount of hydrogen set, and the standard errors leave that out. The potential feels no long-range field, and nothing keeps a film unpolarised. So a stack's barriers are for the film's middle, between faces whose own can differ by 2 eV. An insulator that is grown on a sheet may meet it quite differently, and its screening of the sheet's gap isn't included.", "A stack has a gap if r²SCAN gives it over 0.3 eV at its one k-point. The others are averaged in, and the mean is unsound if they are the majority.", "By our own rule, a cell is partly crystallised if its cations' strongest Bragg peak is over half a perfect crystal's. Glassy ones have 0.15 to 0.4 of it, and some lie between.", "The hybrid's gaps of these glasses can miss those of real films by about 2 eV either way. Silica's is 9.9 eV against a measured 8.9 (Afanas'ev and Stesmans, 2000).", "The quick quench leaves defects in some films, such as molecules of water, or silicon with under four anions."], "this_stack": {"electron_barrier_ev": 0.871, "hole_barrier_ev": 2.664, "r2scan_gap_at_one_k_point_ev": 2.0}, "mean_of_all_stacks": {"electron_barrier_ev": 0.963, "hole_barrier_ev": 2.58, "percent_with_a_gap": 100.0}, "partly_crystallised": false, "strongest_bragg_peak_of_the_cations": 0.314, "closest_pair_across_without_hydrogen": {"atoms": "Se–O", "angstrom": 3.1}, "hydrogens_on_no_anion": 0, "oxygens_with_two_or_more_hydrogens": 1, "quench_ps": 13.8, "structure_from_learned_potential": {"lattice_angstrom": [[11.46, 0.0, 0.0], [-5.73, 9.924, 0.0], [0.0, 0.0, 25.326]], "sites_fractional": [["Mo", 0.1573, 0.6742, 0.0665], ["Se", 0.8239, 0.34, 0.0004], ["Se", 0.8251, 0.3411, 0.1316], ["Mo", 0.3237, 0.0076, 0.0669], ["Se", 0.992, 0.675, 0.0008], ["Se", 0.9913, 0.6743, 0.1319], ["Mo", 0.1578, 0.1744, 0.0665], ["Se", 0.8254, 0.8406, 0.0004], ["Se", 0.8232, 0.84, 0.1312], ["Mo", 0.3249, 0.5078, 0.066], ["Se", 0.9913, 0.1739, 0.0007], ["Se", 0.9891, 0.1734, 0.1302], ["Mo", 0.4922, 0.8413, 0.0664], ["Se", 0.1581, 0.5082, 0.0007], ["Se", 0.1581, 0.5076, 0.1314], ["Mo", 0.4921, 0.3408, 0.0667], ["Se", 0.1568, 0.008, 0.0019], ["Se", 0.1571, 0.0079, 0.1323], ["Mo", 0.6588, 0.6736, 0.0656], ["Se", 0.325, 0.3407, 0.001], ["Se", 0.3251, 0.3418, 0.1319], ["Mo", 0.8234, 0.0064, 0.0657], ["Se", 0.4916, 0.6742, 0.0005], ["Se", 0.4925, 0.6744, 0.1308], ["Mo", 0.6587, 0.1741, 0.0665], ["Se", 0.3249, 0.8403, 0.002], ["Se", 0.3248, 0.8414, 0.1315], ["Mo", 0.8258, 0.5073, 0.066], ["Se", 0.4905, 0.173, 0.002], ["Se", 0.4918, 0.1743, 0.1322], ["Mo", 0.991, 0.8408, 0.0666], ["Se", 0.6585, 0.5057, 0.0006], ["Se", 0.6598, 0.5082, 0.131], ["Mo", 0.9906, 0.3411, 0.0657], ["Se", 0.6575, 0.0078, 0.0006], ["Se", 0.6576, 0.0068, 0.1318], ["O", 0.268, 0.4923, 0.2715], ["N", 0.6355, 0.3772, 0.7796], ["Ta", 0.8692, 0.8312, 0.2976], ["Ta", 0.3789, 0.1496, 0.859], ["O", 0.6529, 0.1716, 0.4228], ["Al", 0.6953, 0.1685, 0.3496], ["Al", 0.51, 0.2129, 0.4071], ["N", 0.6334, 0.4974, 0.3355], ["N", 0.2896, 0.9765, 0.8916], ["Al", 0.9506, 0.2168, 0.4883], ["O", 0.936, 0.2194, 0.7119], ["O", 0.2876, 0.2461, 0.8637], ["O", 0.9512, 0.9788, 0.2559], ["O", 0.9714, 0.7024, 0.5417], ["O", 0.6512, 0.3704, 0.2529], ["Al", 0.9088, 0.6864, 0.4711], ["O", 0.5294, 0.5298, 0.2349], ["Al", 0.7093, 0.291, 0.4872], ["O", 0.3375, 0.5142, 0.561], ["O", 0.9027, 0.1002, 0.6056], ["Ta", 0.9836, 0.5701, 0.7956], ["Ta", 0.5581, 0.6251, 0.8357], ["O", 0.4356, 0.7344, 0.3455], ["Al", 0.2891, 0.8879, 0.8288], ["O", 0.1753, 0.7097, 0.3006], ["O", 0.0719, 0.2215, 0.2522], ["O", 0.1922, 0.8398, 0.3944], ["O", 0.8149, 0.6799, 0.2535], ["Ta", 0.6201, 0.8262, 0.3616], ["O", 0.4635, 0.1268, 0.6825], ["O", 0.5608, 0.2625, 0.8786], ["Ta", 0.6175, 0.2499, 0.7276], ["Ta", 0.3394, 0.3414, 0.5427], ["O", 0.8097, 0.0804, 0.8097], ["O", 0.0182, 0.6279, 0.4468], ["O", 0.3204, 0.833, 0.6957], ["O", 0.1653, 0.2914, 0.5849], ["O", 0.3415, 0.0534, 0.7961], ["Ta", 0.5124, 0.3305, 0.3017], ["O", 0.0057, 0.8118, 0.3293], ["Ta", 0.9571, 0.5272, 0.5737], ["Ta", 0.8112, 0.0733, 0.6673], ["O", 0.5178, 0.6367, 0.6649], ["O", 0.5997, 0.9009, 0.4352], ["O", 0.3436, 0.286, 0.2748], ["O", 0.8439, 0.4286, 0.5194], ["O", 0.8001, 0.52, 0.6107], ["O", 0.7341, 0.6265, 0.4891], ["O", 0.5584, 0.1997, 0.3382], ["O", 0.4635, 0.944, 0.5118], ["Al", 0.4693, 0.8114, 0.4802], ["O", 0.6613, 0.6948, 0.5855], ["O", 0.8005, 0.894, 0.4872], ["O", 0.0824, 0.3454, 0.8699], ["O", 0.619, 0.1066, 0.764], ["Ta", 0.9375, 0.986, 0.437], ["O", 0.8403, 0.8941, 0.3737], ["Ta", 0.054, 0.6818, 0.3572], ["Ta", 0.6161, 0.9491, 0.8006], ["Al", 0.9553, 0.3931, 0.7003], ["N", 0.0698, 0.3744, 0.4597], ["N", 0.6343, 0.8135, 0.8542], ["O", 0.4098, 0.2764, 0.3779], ["O", 0.6216, 0.628, 0.7662], ["O", 0.787, 0.913, 0.6895], ["O", 0.0015, 0.4194, 0.627], ["Al", 0.217, 0.3255, 0.2894], ["N", 0.8942, 0.1319, 0.4216], ["N", 0.1213, 0.5543, 0.5408], ["O", 0.1006, 0.7157, 0.6245], ["O", 0.3246, 0.9638, 0.5968], ["O", 0.4759, 0.8383, 0.6109], ["O", 0.6424, 0.0549, 0.6559], ["O", 0.3048, 0.1645, 0.5499], ["Al", 0.718, 0.0687, 0.4472], ["Ta", 0.4678, 0.6758, 0.5996], ["Al", 0.2271, 0.352, 0.845], ["O", 0.2707, 0.5961, 0.6375], ["Ta", 0.6601, 0.5438, 0.4096], ["Ta", 0.1401, 0.5666, 0.4631], ["O", 0.8751, 0.613, 0.7582], ["O", 0.7836, 0.1789, 0.5039], ["Al", 0.6883, 0.7391, 0.5163], ["Ta", 0.0226, 0.3284, 0.3827], ["O", 0.6368, 0.5408, 0.8687], ["Al", 0.184, 0.9511, 0.4377], ["O", 0.3315, 0.3463, 0.4698], ["O", 0.377, 0.0879, 0.4488], ["O", 0.3217, 0.6851, 0.4544], ["O", 0.8635, 0.4982, 0.8531], ["Ta", 0.1208, 0.8545, 0.5751], ["O", 0.1184, 0.2589, 0.7884], ["O", 0.3699, 0.5143, 0.837], ["Al", 0.7717, 0.5253, 0.2833], ["O", 0.8656, 0.2809, 0.3417], ["Al", 0.1698, 0.4629, 0.5919], ["N", 0.1664, 0.3026, 0.3595], ["Al", 0.1923, 0.6729, 0.6723], ["O", 0.4425, 0.8898, 0.8258], ["Al", 0.7009, 0.5351, 0.7379], ["Al", 0.261, 0.2575, 0.4071], ["O", 0.6294, 0.3683, 0.4423], ["Ta", 0.6557, 0.5385, 0.627], ["O", 0.7818, 0.3322, 0.6931], ["O", 0.1431, 0.0828, 0.4204], ["Al", 0.6532, 0.7454, 0.709], ["Al", 0.9459, 0.2317, 0.7888], ["O", 0.9493, 0.385, 0.7786], ["O", 0.1014, 0.5266, 0.3792], ["O", 0.0216, 0.1194, 0.5085], ["Ta", 0.314, 0.6702, 0.2876], ["O", 0.5707, 0.2168, 0.5306], ["O", 0.5973, 0.6695, 0.4081], ["O", 0.5813, 0.8322, 0.746], ["O", 0.5333, 0.7386, 0.5233], ["O", 0.059, 0.9686, 0.5946], ["O", 0.4039, 0.7619, 0.2322], ["O", 0.1424, 0.7301, 0.8158], ["O", 0.9082, 0.5438, 0.3178], ["O", 0.5085, 0.4255, 0.5761], ["O", 0.8419, 0.64, 0.402], ["O", 0.6622, 0.0039, 0.3423], ["O", 0.6763, 0.7814, 0.2995], ["O", 0.5921, 0.4134, 0.6839], ["Al", 0.6834, 0.4156, 0.8491], ["O", 0.074, 0.5658, 0.718], ["Ta", 0.4423, 0.9669, 0.6526], ["Ta", 0.4049, 0.0662, 0.5233], ["O", 0.0024, 0.8598, 0.4562], ["O", 0.2057, 0.91, 0.5084], ["O", 0.747, 0.6652, 0.6846], ["Al", 0.0462, 0.1119, 0.5755], ["H", 0.0526, 0.2523, 0.2199], ["H", 0.609, 0.6168, 0.241], ["H", 0.4534, 0.5432, 0.2405], ["H", 0.0056, 0.0883, 0.2533], ["H", 0.0762, 0.3922, 0.9003], ["H", 0.2675, 0.9378, 0.9282], ["H", 0.1395, 0.2037, 0.7666], ["H", 0.7105, 0.86, 0.881]]}, "structure_after_r2scan": {"lattice_angstrom": [[11.46, 0.0, 0.0], [-5.73, 9.924, 0.0], [0.0, 0.0, 25.326]], "sites_fractional": [["Mo", 0.098, 0.6269, 0.0671], ["Se", 0.7648, 0.2935, 0.0014], ["Se", 0.7656, 0.2936, 0.1331], ["Mo", 0.2648, 0.9603, 0.0675], ["Se", 0.9316, 0.6274, 0.0017], ["Se", 0.932, 0.6268, 0.1331], ["Mo", 0.0986, 0.127, 0.0675], ["Se", 0.7656, 0.7933, 0.0015], ["Se", 0.7642, 0.7934, 0.133], ["Mo", 0.2654, 0.4602, 0.067], ["Se", 0.9317, 0.1264, 0.0015], ["Se", 0.9301, 0.126, 0.1323], ["Mo", 0.432, 0.7936, 0.0673], ["Se", 0.0982, 0.46, 0.0014], ["Se", 0.0985, 0.4601, 0.1327], ["Mo", 0.4324, 0.2949, 0.0678], ["Se", 0.0978, 0.9603, 0.002], ["Se", 0.0986, 0.9604, 0.1334], ["Mo", 0.5988, 0.6265, 0.0669], ["Se", 0.2653, 0.2934, 0.0018], ["Se", 0.2654, 0.2946, 0.1332], ["Mo", 0.7639, 0.9595, 0.0669], ["Se", 0.4323, 0.6269, 0.0012], ["Se", 0.4322, 0.6265, 0.1325], ["Mo", 0.5992, 0.127, 0.0674], ["Se", 0.265, 0.7929, 0.0021], ["Se", 0.265, 0.7935, 0.1329], ["Mo", 0.7653, 0.4601, 0.0673], ["Se", 0.4326, 0.1289, 0.0028], ["Se", 0.4323, 0.1273, 0.1333], ["Mo", 0.9317, 0.7937, 0.0676], ["Se", 0.5986, 0.4596, 0.0016], ["Se", 0.5996, 0.4613, 0.133], ["Mo", 0.9312, 0.2933, 0.0669], ["Se", 0.5978, 0.9603, 0.0013], ["Se", 0.5981, 0.9596, 0.1331], ["O", 0.2813, 0.5002, 0.269], ["N", 0.6455, 0.3882, 0.7799], ["Ta", 0.883, 0.8415, 0.2961], ["Ta", 0.3983, 0.159, 0.8592], ["O", 0.6661, 0.1858, 0.4195], ["Al", 0.7049, 0.1817, 0.3462], ["Al", 0.5252, 0.2305, 0.4049], ["N", 0.6603, 0.5098, 0.3373], ["N", 0.3023, 0.983, 0.8902], ["Al", 0.964, 0.2275, 0.4859], ["O", 0.9597, 0.2353, 0.7013], ["O", 0.3051, 0.2544, 0.8626], ["O", 0.959, 0.9862, 0.2525], ["O", 0.991, 0.7167, 0.5405], ["O", 0.6655, 0.3856, 0.252], ["Al", 0.9267, 0.7001, 0.4705], ["O", 0.5313, 0.5291, 0.2532], ["Al", 0.725, 0.3039, 0.4862], ["O", 0.3564, 0.5278, 0.5623], ["O", 0.9101, 0.1047, 0.599], ["Ta", 0.9991, 0.5809, 0.7936], ["Ta", 0.5752, 0.6337, 0.8356], ["O", 0.4495, 0.743, 0.3445], ["Al", 0.3067, 0.8971, 0.8281], ["O", 0.1933, 0.7262, 0.2996], ["O", 0.0768, 0.2301, 0.2502], ["O", 0.2137, 0.8566, 0.3935], ["O", 0.8335, 0.6906, 0.2538], ["Ta", 0.6334, 0.837, 0.361], ["O", 0.4808, 0.1393, 0.684], ["O", 0.5795, 0.2714, 0.8799], ["Ta", 0.6336, 0.2585, 0.7298], ["Ta", 0.3543, 0.3551, 0.5417], ["O", 0.8287, 0.1051, 0.8225], ["O", 0.0396, 0.6449, 0.4462], ["O", 0.3358, 0.845, 0.6952], ["O", 0.1788, 0.3034, 0.5829], ["O", 0.3672, 0.0659, 0.7963], ["Ta", 0.5251, 0.3511, 0.2995], ["O", 0.0221, 0.8272, 0.3295], ["Ta", 0.9764, 0.542, 0.5716], ["Ta", 0.8302, 0.0853, 0.6635], ["O", 0.5362, 0.6717, 0.6677], ["O", 0.6184, 0.9126, 0.4346], ["O", 0.3479, 0.2865, 0.2751], ["O", 0.8609, 0.4434, 0.5175], ["O", 0.8195, 0.5293, 0.611], ["O", 0.7526, 0.6406, 0.49], ["O", 0.5699, 0.2161, 0.3358], ["O", 0.4757, 0.9555, 0.5088], ["Al", 0.4875, 0.8239, 0.4796], ["O", 0.675, 0.7042, 0.5867], ["O", 0.8193, 0.9042, 0.487], ["O", 0.0915, 0.3391, 0.8684], ["O", 0.6433, 0.1241, 0.7682], ["Ta", 0.9528, 0.9971, 0.4357], ["O", 0.8533, 0.9047, 0.3725], ["Ta", 0.0736, 0.7002, 0.3562], ["Ta", 0.6406, 0.9667, 0.8063], ["Al", 0.9707, 0.3993, 0.6999], ["N", 0.079, 0.3861, 0.4571], ["N", 0.6504, 0.8199, 0.8569], ["O", 0.4286, 0.3014, 0.3773], ["O", 0.6415, 0.6442, 0.7662], ["O", 0.8153, 0.9303, 0.6888], ["O", 0.019, 0.4367, 0.625], ["Al", 0.2233, 0.3306, 0.2872], ["N", 0.9099, 0.1435, 0.4192], ["N", 0.1392, 0.5653, 0.5385], ["O", 0.1193, 0.7293, 0.6232], ["O", 0.3427, 0.9817, 0.596], ["O", 0.4877, 0.8545, 0.6077], ["O", 0.657, 0.0642, 0.6581], ["O", 0.3218, 0.179, 0.5479], ["Al", 0.7329, 0.0837, 0.4421], ["Ta", 0.4839, 0.6925, 0.6006], ["Al", 0.2479, 0.3586, 0.8407], ["O", 0.2862, 0.6089, 0.6372], ["Ta", 0.6765, 0.5561, 0.41], ["Ta", 0.1587, 0.5798, 0.4607], ["O", 0.8885, 0.6219, 0.7566], ["O", 0.7966, 0.1904, 0.5], ["Al", 0.7057, 0.7517, 0.5176], ["Ta", 0.0347, 0.3406, 0.3806], ["O", 0.6531, 0.5505, 0.8693], ["Al", 0.2023, 0.9675, 0.4365], ["O", 0.3435, 0.3615, 0.469], ["O", 0.3931, 0.1056, 0.4474], ["O", 0.3423, 0.6926, 0.4541], ["O", 0.8793, 0.5063, 0.8513], ["Ta", 0.1398, 0.8705, 0.5746], ["O", 0.1307, 0.2741, 0.7866], ["O", 0.3849, 0.5226, 0.8351], ["Al", 0.7911, 0.5361, 0.2837], ["O", 0.8769, 0.293, 0.3397], ["Al", 0.1867, 0.4764, 0.5908], ["N", 0.178, 0.3143, 0.358], ["Al", 0.2067, 0.6847, 0.6718], ["O", 0.4624, 0.9017, 0.8267], ["Al", 0.7136, 0.5454, 0.7367], ["Al", 0.2751, 0.2734, 0.4059], ["O", 0.6426, 0.3806, 0.4434], ["Ta", 0.6741, 0.5472, 0.6255], ["O", 0.7979, 0.3471, 0.6954], ["O", 0.1598, 0.0971, 0.4183], ["Al", 0.6792, 0.767, 0.7096], ["Al", 0.9718, 0.2598, 0.8116], ["O", 0.9673, 0.3937, 0.7796], ["O", 0.1228, 0.5415, 0.3775], ["O", 0.0393, 0.133, 0.5053], ["Ta", 0.3268, 0.679, 0.2865], ["O", 0.5885, 0.2283, 0.5309], ["O", 0.6114, 0.6804, 0.4072], ["O", 0.619, 0.86, 0.7501], ["O", 0.5528, 0.7549, 0.524], ["O", 0.0765, 0.9837, 0.5933], ["O", 0.4191, 0.7749, 0.2327], ["O", 0.1589, 0.7407, 0.8134], ["O", 0.9305, 0.5586, 0.3173], ["O", 0.5249, 0.437, 0.5754], ["O", 0.8591, 0.6517, 0.4027], ["O", 0.6738, 0.0157, 0.3423], ["O", 0.6879, 0.7855, 0.2995], ["O", 0.6069, 0.4259, 0.6829], ["Al", 0.6988, 0.4246, 0.8495], ["O", 0.0875, 0.5739, 0.7172], ["Ta", 0.4582, 0.9803, 0.6526], ["Ta", 0.422, 0.0807, 0.5218], ["O", 0.0208, 0.8734, 0.4542], ["O", 0.2215, 0.9254, 0.5076], ["O", 0.7598, 0.6752, 0.6831], ["Al", 0.0598, 0.1238, 0.5726], ["H", 0.049, 0.2681, 0.2225], ["H", 0.5963, 0.6211, 0.2647], ["H", 0.4443, 0.5247, 0.2488], ["H", 0.0101, 0.0941, 0.25], ["H", 0.0757, 0.3612, 0.9034], ["H", 0.2732, 0.9443, 0.9267], ["H", 0.1402, 0.2566, 0.7503], ["H", 0.7195, 0.8588, 0.8866]]}, "definitions": "The barrier for holes is the channel's valence edge less the insulator's, and that for electrons is the insulator's conduction edge less the channel's. By our own rule, the glass's valence edge passes over one filled level for every 20 anions, which in oxides usually puts it 0.2 to 0.7 eV under the highest, and with nitrogen can put it further. Its conduction edge passes over up to as many empty levels that are spread over fewer than ten atoms.", "run_times": ["r²SCAN and HSE06 on the channel in our DFT code, 2 runs (3 to 12 atoms): 10 to 58 s each on 16 vCPUs (AMD EPYC).", "melt, quench and vibrations of the glass with PET-MAD, 6 runs (110 atoms): 1,590 to 1,681 s each on 4 vCPUs (AMD EPYC).", "r²SCAN relaxation of the glass in our DFT code, 6 runs (110 atoms): 153 to 321 s each on 16 vCPUs (AMD EPYC, Intel Xeon).", "levels of the glass in our DFT code, once with HSE06 and twice with dielectric-dependent PBE0, 6 runs (110 atoms): 190 to 351 s each on 16 vCPUs (AMD EPYC).", "melt and quench of the film with PET-MAD, 16 runs (140 atoms): 858 to 1,289 s each on 4 vCPUs (Intel Xeon).", "relaxation of the sheet on the film with PET-MAD and D3, 16 runs (176 atoms): 309 to 745 s each on 4 vCPUs (AMD EPYC, Intel Xeon).", "r²SCAN+rVV10 relaxation of the stack in our DFT code, 16 runs (176 atoms): 89 to 219 s each on 16 vCPUs (AMD EPYC, Intel Xeon)."]}